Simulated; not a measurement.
{"formula": "Mn2SnO4", "space_group": "Imma", "property": "quasiparticle band gap", "method": {"name": "G₀W₀ from HSE06, without phonons or spin–orbit coupling, but for the values that name the coupling", "program": "VASP 6.6.1", "known_error": "In our tests on 15 magnetic insulators of 3d metals, G₀W₀ from HSE06 was within 0.45 eV of the measured gap, mostly an optical one, in five of divalent manganese, and 0.8 to 1.8 eV too wide in the others, but in one more, which r²SCAN leaves nearly without a gap, it was 1.1 eV too narrow."}, "notes": ["The d orbitals of Mn are filled as in the ground state, but neither HSE06 nor G₀W₀ has a U.", "The least direct gap is taken within one spin.", "HSE06 can hold up moments and open a false gap in a compound that is really a metal, as many with one d electron or a mixed valence are.", "VASP gives the quasiparticle levels, in the ground state's magnetic order, and our own scripts extrapolate them in k-points and basis and interpolate them between k-points.", "The remaining notes are on the crystal's structure and ground state.", "r²SCAN+U can choose the wrong magnetic order, or give one to a crystal that really has none."], "structure": {"cell": {"a": 6.212, "b": 6.318, "c": 8.986}, "sites": [["Mn", "4c", 0.25, 0.25, 0.25], ["Mn", "4e", 0, 0.25, 0.6401], ["Sn", "4a", 0, 0, 0], ["O", "8h", 0, 0.0138, 0.2268], ["O", "8i", 0.2257, 0.25, 0.0011]], "relaxed_in": "r²SCAN+U (U = 1.7 eV on Mn)", "starting_structure": "a calculated one from the Alexandria database"}, "values": {"band_gap_eV": 2.26, "gap_type": "between opposite spins", "valence_top_at": "Γ", "conduction_bottom_at": "Γ", "least_direct_gap_eV": 2.57, "least_direct_gap_at": "Γ", "numerical_error_eV": 0.13, "band_gap_with_spin_orbit_eV": 2.27, "band_gap_in_HSE06_eV": 1.3, "distance_between_the_two_spins'_valence_tops_eV": 1.2, "distance_between_the_two_spins'_conduction_bottoms_eV": 0.31, "quasiparticle_weight_at_valence_top": 0.78, "quasiparticle_weight_at_conduction_bottom": 0.84}, "ground_state": {"method": "r²SCAN+U", "program": "our DFT code", "energy_above_hull_meV_per_atom": 0, "band_gap_eV": 0.4, "band_gap_with_spin_orbit_eV": 0.4, "magnetic_order": "ferrimagnetic"}, "notes_on_the_results": {"notes": ["The valence top is in the spin of the positive moments, and the conduction bottom in the other.", "The valence top of the spin of the positive moments lies 1.20 eV above the other spin's, and the conduction bottom of the spin of the negative moments lies 0.31 eV below the other spin's. The two bottoms lie 0.34 eV apart in r²SCAN+U and 0.32 eV apart in HSE06.", "By their charge within the atoms' spheres, the states at the top are 52% Mn d and 38% O p, and those at the bottom 19% O s and 14% Sn s. Those at the other spin's bottom are 18% O s and 14% Sn s. At the bottom and the other spin's bottom, most of the charge lies between the spheres. At the k-points that were calculated, the lowest empty level with 35% or more of its charge in d orbitals lies 3.74 eV above the bottom. It has 43% in them, with most on Mn. In HSE06 that margin is 3.39 eV. The bands are mixed, so counting d levels from another share moves G₀W₀'s margin, to 4.20 eV from 50%. In these runs HSE06's own gap is 1.30 eV. The electrons' permittivity ε∞, in the RPA on HSE06's orbitals, is 3.5 on the finest mesh. The quasiparticles' weights Z are 0.78 at the top and 0.84 at the bottom.", "Convergence: meshes of 8 and 16 k-points, with the screening and the empty bands cut off at 100 eV, put the two edge states 1.89 eV apart. Extrapolating the mesh changes that by 0.00 eV, and extrapolating the basis by +0.37 eV. These steps are numerical, and only their sum is G₀W₀'s gap. The basis's effect was found by G₀W₀ from r²SCAN+U on a coarse mesh, with cutoffs of up to 330 eV, and carried to these states by a fit on their orbitals. The gap's numerical error is about ±0.13 eV, mostly from the basis. The error of the conduction bottoms' distance is about ±0.12 eV.", "With spin–orbit coupling and the spins along c, the gap is 2.27 eV, the two spins' conduction bottoms lie 0.30 eV apart and the lowest empty d level lies 3.74 eV above the bottom. The shifts are those of like states in self-consistent r²SCAN+U, at the edges' k-points and others near them in energy. That run has a U of 4 eV, starts from the collinear filling of the d orbitals, and tries no other."]}, "run_times": {"this_property": ["Our DFT code, r²SCAN+U single point with band energies (14 atoms, 6×6×6 k-mesh, bands at 3 k-points, spin-polarised): 15 s on 16 vCPUs (Intel Xeon)."]}}